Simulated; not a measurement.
{"formula": "Pt4SeS3", "space_group": "P-4m2", "property": "relaxed structure and formation energy", "method": {"name": "r²SCAN", "program": "our DFT code", "known_error": "On compounds other than oxides and halides in our tests, it missed measured formation enthalpies by 0.06 eV per atom and volumes by 1.6% on average. Its competing phases and elements may have used one too. Put on one zero, their energies agreed within 0.13 meV per atom in nine of ten, but about one magnetic run in fifty ended in another state."}, "notes": ["A learned potential took the relaxation's first steps, and DFT finished it. No distortion of lower symmetry was looked for, except any that an order of spins or orbitals brings, so the crystal may be unstable against one.", "The values with spin–orbit coupling rest on a further run, with no atom moved. All the others leave it out. In our tests on six compounds, our DFT code and VASP differed by 0.01 eV per atom on average in the coupling's effect on the formation energy.", "The hull is built from a list of measured and predicted phases of these elements, in the same method. Most of those were relaxed by a learned potential and then loosely by DFT, which in a few left the potential's cell as it was.", "In our tests the cohesive energies of 22 transition metals missed by 0.4 eV per atom on average, and a compound carries its elements' errors in proportion.", "A label such as Pt1 counts that element's sites, in the structure's order.", "The formation energy is relative to fcc Pt, trigonal Se and orthorhombic S₈.", "Our list of phases has no other structure of this formula, so none was compared.", "The relaxed crystal is itself among the listed phases, one from the Materials Project."], "caution": "Some of these results are doubtful; see the notes after them.", "structure": {"cell": {"a": 3.536, "c": 12.395}, "sites": [["Pt", "2g", 0, 0.5, 0.1331], ["Pt", "2g", 0, 0.5, 0.6221], ["Se", "1a", 0, 0, 0], ["S", "1d", 0, 0, 0.5], ["S", "2e", 0, 0, 0.2556]], "relaxed_in": "r²SCAN", "before_relaxation": {"source": "a calculated one from the Materials Project", "space_group": "P-4m2", "cell": {"a": 3.581, "c": 12.406}, "sites": [["Pt", "2g", 0, 0.5, 0.1334], ["Pt", "2g", 0, 0.5, 0.6221], ["Se", "1a", 0, 0, 0], ["S", "1d", 0, 0, 0.5], ["S", "2e", 0, 0, 0.2559]]}}, "values": {"formation_energy_eV_per_atom": -0.494, "energy_above_hull_meV_per_atom": 14, "cohesive_energy_eV_per_atom": 4.76, "band_gap_eV": 0.62, "gap_is_direct": true, "least_direct_gap_eV": 0.62, "density_g_per_cm3": 10.24, "volume_Å3_per_atom": 19.37, "magnetic_order": "none", "formation_energy_with_spin_orbit_eV_per_atom": -0.463, "band_gap_with_spin_orbit_eV": 0.53, "least_direct_gap_with_spin_orbit_eV": 0.53, "dimensions_of_bonding": 3, "is_polar": false, "nearest_neighbours_Å": {"Pt–S": 2.33, "Pt–Se": 2.42}, "neighbours": {"Pt1": "2 S at 2.33 Å and 2 Se at 2.42 Å [PtS₂Se₂ square, angles 84 to 99°]", "Pt2": "4 S at 2.33 Å [PtS₄ square, angles 81 to 99°]", "Se": "4 Pt at 2.42 Å", "S1": "4 Pt at 2.33 Å", "S2": "4 Pt at 2.33 Å"}, "shortest_distances_of_other_pairs_Å": {"Pt–Pt": 3.54}, "lowest_mixture_of_other_formulas": [{"formula": "PtS", "space_group": "P4_2/mmc", "share_of_atoms": 0.75, "formation_energy_eV_per_atom": -0.546, "structure_is_from": "the Materials Project"}, {"formula": "Pt5Se4", "space_group": "P2_1/c", "share_of_atoms": 0.188, "formation_energy_eV_per_atom": -0.375, "structure_is_from": "the Materials Project"}, {"formula": "PtSe2", "space_group": "P-3m1", "share_of_atoms": 0.062, "formation_energy_eV_per_atom": -0.458, "structure_is_from": "the Materials Project"}], "energy_above_that_mixture_meV_per_atom": 14}, "notes_on_the_results": {"notes": ["With a gap as narrow as this crystal's, r²SCAN can put the wrong valley lowest, as it does in Ge.", "Through its 2 Se and 2 S, Pt1 shares edges with 2 Pt, and corners with 8 Pt (Pt–S/Se–Pt 115 to 118°). Through its 4 S, Pt2 shares edges with 2 Pt, and corners with 8 Pt (Pt–S–Pt 115°).", "No moments survive from a start with parallel spins.", "The band gap is direct, at M.", "At its size, the gap in r²SCAN is typically 20 to 40% too narrow, by our tests, and can be under half the real one."]}, "run_times": {"relaxation_and_ground_state": ["Our DFT code, r²SCAN single point, 3 runs (8 atoms): from 7 s (72 k-points) to 16 s (64 k-points, spin-polarised) on 4 vCPUs (Intel Xeon), summing to 38 s.", "Our DFT code, r²SCAN relaxation (8 atoms, 128 k-points, 4 steps): 11 s on 4 vCPUs (Intel Xeon 6975P-C).", "Our DFT code, r²SCAN single point with band energies, 3 runs (8 atoms, 144 k-points): from 8 s (bands at 6 k-points) to 35 s (bands at 102 k-points) on 4 vCPUs (Intel Xeon), summing to 52 s.", "Our DFT code, r²SCAN+SOC single point with band energies (8 atoms, 72 k-points, bands at 11 k-points): 26 s on 4 vCPUs (Intel Xeon 6975P-C).", "Together these used 8.5 vCPU-minutes."]}}